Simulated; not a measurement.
{"formula": "SrIn3", "space_group": "Pmmn", "property": "plasma frequency and Fermi velocity", "method": {"name": "r²SCAN", "program": "The DFT code and BoltzTraP2 26.3.1", "known_error": "In our tests on 28 metals, its plasma frequencies missed the measured ones by 13% in the median and were mostly too high, most of all in the magnets Fe and FeSn, at 1.7 and 2.6 times the measured."}, "notes": ["BoltzTraP2 interpolated the bands from 2660 irreducible k-points. The sums over the Fermi surface are at 300 K, without spin–orbit coupling. The plasma frequency is Drude's, unscreened. All electrons are taken to have one mean free path λ, which isn't calculated. Correlations that make electrons heavier are left out."], "values": {"plasma_frequency_eV": 4.75, "rms_fermi_velocity_1e5_m_per_s": 8.42, "resistivity_times_mean_free_path_1e-16_ohm_m2": 20.1, "lowest_plasma_frequency_eV": 1.8, "highest_plasma_frequency_eV": 6.26, "resistivity_times_mean_free_path_along_best_axis_1e-16_ohm_m2": 13.4, "resistivity_times_mean_free_path_along_worst_axis_1e-16_ohm_m2": 82.5}, "structure": {"origin_choice": 2, "cell": {"a": 4.841, "b": 6.672, "c": 7.248}, "sites": [["Sr", "2a", 0.25, 0.25, 0.0891], ["In", "2b", 0.25, 0.75, 0.2546], ["In", "4e", 0.25, 0.5177, 0.6368]], "relaxed_in": "r²SCAN", "starting_structure": "a calculated one from the Alexandria database"}, "ground_state": {"method": "r²SCAN", "program": "dft", "energy_above_hull_meV_per_atom": 52, "magnetic_order": "none"}, "notes_on_the_results": {"notes": ["The plasma frequency is 6.26 eV along b, 5.03 along a and 1.80 along c, with a root mean square of 4.75. On their own k-mesh, these sums have 0.36 states per eV and atom at the Fermi level.", "The resistivity times λ is 13.4 × 10⁻¹⁶ Ω m² along b, 15.9 along a and 82.5 along c, with a harmonic mean of 20.1.", "The remaining notes are on the crystal's structure and ground state.", "Another structure of this formula, one from Alexandria in space group Cmcm, lies 13 meV per atom below the crystal."]}, "run_times": {"this_property": ["r²SCAN single point with band energies (8 atoms, 200 k-points, bands at 69 k-points): 37 s on 4 vCPUs (Intel Xeon).", "r²SCAN single point with band energies, 8 runs (8 atoms, 200 k-points): from 8 s (bands at 320 k-points) to 71 s (bands at 2,660 k-points) on 16 vCPUs, summing to 2.9 min.", "BoltzTraP2, band interpolation and Boltzmann transport, 5 runs (8 atoms): from 6 s (5 bands, 162 irreducible k-points) to 58 s (6 bands, 2,660 irreducible k-points) on 4 vCPUs (AMD EPYC), summing to 93 s.", "Together these used 56 vCPU-minutes."]}}